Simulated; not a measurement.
{"formula": "ScNi15Ge4", "space_group": "P4/mmm", "property": "Bader charges", "method": {"name": "r²SCAN, with Bader's analysis of the density", "program": "our DFT code", "known_error": "In our tests on over 100 crystals, our DFT code's and VASP's mean charges of an element differed by 0.01 e in the median, and by about 0.3 e at most, in perchlorates, where our DFT code's match a calculation with all the electrons."}, "notes": ["Sites are numbered by element in the order of the structure's list, and are given only where an element's atoms differ by 0.05 e or more.", "A Bader charge is not an oxidation state: in a salt it's usually smaller, and in an alloy it also counts how the atoms share the space.", "Our own script averages the atoms' charges, and gives any maximum of the density on a bond between two like atoms of a non-metal or metalloid to those atoms.", "Electrons between the atoms, as in an electride, count as an atom's unless the density has a maximum there."], "caution": "The crystal's structure or ground state is in some doubt; see the notes after the results.", "values": {"mean_charges_e": {"Sc": 1.49, "Ni": -0.16, "Ge": 0.22}, "charges_of_unlike_sites_e": {"Ni1": -0.52, "Ni2": -0.07, "Ni3": -0.07, "Ni4": -0.06, "Ni5": -0.28, "Ni6": -0.08}, "mean_basin_volumes_Å3": {"Sc": 9.1, "Ni": 11.1, "Ge": 12.4}}, "structure": {"cell": {"a": 3.568, "c": 17.73}, "sites": [["Sc", "1a", 0, 0, 0], ["Ni", "1c", 0.5, 0.5, 0], ["Ni", "2e", 0, 0.5, 0.5], ["Ni", "2h", 0.5, 0.5, 0.2056], ["Ni", "2h", 0.5, 0.5, 0.4014], ["Ni", "4i", 0, 0.5, 0.1077], ["Ni", "4i", 0, 0.5, 0.3028], ["Ge", "2g", 0, 0, 0.2039], ["Ge", "2g", 0, 0, 0.4013]], "relaxed_in": "r²SCAN", "starting_structure": "a calculated one from the Alexandria database"}, "ground_state": {"method": "r²SCAN", "program": "our DFT code", "energy_above_hull_meV_per_atom": 20, "magnetic_order": "ferromagnetic", "kind_of_order_is_decided_in_this_method": false}, "notes_on_the_results": {"notes": ["The remaining notes are on the crystal's structure and ground state.", "The magnetic order is undecided, since the lowest states are too close to rank with confidence. DFT often gives a metal weak moments that the real one lacks, so this one's may not be real."]}, "run_times": {"this_property": ["Our DFT code, r²SCAN single point with Bader charges (20 atoms, 968 k-points, spin-polarised): 5.5 min on 16 vCPUs (Intel Xeon)."]}}